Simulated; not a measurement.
{"formula": "BAs", "crystal": "BAs", "space_group": "F-43m", "property": "how much a point defect lowers the lattice thermal conductivity", "of": {"defect": "Si between the atoms", "charge": 2, "unpaired_electrons": 0, "masses_amu": {"Si": 28.1}, "1e20_per_cm3_as_percent_of_the_atoms": 0.14}, "series": ["Defects between the atoms in BAs, at a charge of +2, as scatterers of heat", "Si between the atoms in BAs, at each charge, as a scatterer of heat", "Si between the atoms in different crystals, at a charge of +2, as a scatterer of heat"], "method": {"programs": "VASP 6.6.1 for the forces, phono3py 4.13 for three-phonon scattering and the Boltzmann equation, FourPhonon 1.3 for four-phonon scattering, and our own scripts for the sum over the three lowest branches, isotope scattering (by Tamura's formula), relaxations, force constants and T-matrix", "steps": ["The defect's spin and starting structure were taken from a separate search of ours in VASP, among several structures. ", "It was relaxed in r²SCAN in supercells of 64 and 216 sites, and from r²SCAN's structure in HSE06 and in PBEsol in 64, each at that method's own lattice constants, in a uniform background charge. Since one k-point can distort a defect in the small supercell, r²SCAN relaxed it there with 4 symmetric ones, and the force that one alone then leaves was taken out of the other two methods' relaxations. Its distances and stretching constants are given for the large supercell in r²SCAN, and for the small one in the other two.", "In each of those, force constants were calculated for the guest and its first neighbours, and for any far-moved or spin-bearing atoms and their neighbours, by moves of ±0.02 Å, with symmetry used for equivalent atoms. HSE06 and PBEsol take the change from the small supercell to the large one from r²SCAN. Further out, to about 9 Å, the change in the force constants comes from the defect's strain and the pure crystal's third-order constants.", "Each phonon's rate of scattering is the T-matrix's, which holds to all orders for one defect in an endless crystal (after Mingo and others, 2010). It's averaged over the defect's orientations, multiplied by the concentration, and added to the phonon's other rates. A rate that is given for a frequency is a weighted mean over the phonons within about 12% of it, each scaled to it as the fourth power (or within about 20% and as the square, for the pure crystal's). So near a sharp resonance it can be far from the rate at that very frequency. Mass and bonds interfere, so their separate parts don't add up to the whole. A resonance here is a frequency at which one scattering channel's phase shift rises through an odd multiple of π/2, where that channel scatters as strongly as it can. It may be sharp or very broad, and is counted only if the shift goes on by at least 0.1π before it falls back. The shifts are found with the crystal's spectrum smoothed over about 0.2% of its highest frequency, so a resonance that needs a sharper feature of that spectrum, such as a flat band's edge, isn't counted. In 200 tests on coarser grids of frequencies and wavevectors, 96% gave the same result within 3%. In the others the lowest resonance moved by up to 60%, or was found on only one grid.", "The pure crystal was relaxed in each method, at 0 K and with no thermal expansion. HSE06's was relaxed in r²SCAN with the hybrid's change in the forces and stress added, as found in a supercell of 64 atoms.", "Its harmonic force constants come from moving each atom by ±0.02 Å, in r²SCAN in a supercell of 216 atoms. HSE06's and PBEsol's are those, plus the method's own difference from r²SCAN in 64 atoms. Each supercell has one k-point, away from Γ, and a cutoff of 420 eV. The dipoles' long-range part has VASP's Born charges in PBEsol, and the electronic permittivity in r²SCAN from our DFT code.", "Its third- and fourth-order constants were fitted to the forces in small, randomly shaken supercells, in r²SCAN and in PBEsol. HSE06 has no fit of its own. It takes r²SCAN's, with the third order multiplied by 1.04, the ratio of the two methods' cubic forces in one shaken supercell.", "The conductivity is the lattice's alone, with three-phonon, four-phonon and natural isotope scattering, and is a mean over directions unless one is named. Relaxation times were summed over a mesh of 29,791 wavevectors, except in the three lowest branches, which our own script summed over 6,000 distinct ones that crowd towards Γ. There the three- and four-phonon rates are interpolated, with the three-phonon ones near Γ calculated on meshes two and four times as fine. For longer waves than were calculated, both are taken to fall as the square of the frequency. What the full solution of the Boltzmann equation adds to the relaxation times' result was taken from a mesh of 9,261 wavevectors, and the tunnelling between branches was added."], "known_error": "This method missed our pass mark against measurements at 300 K. For 11 impurities that give few free carriers, r²SCAN's added thermal resistivity is typically off by a factor of 1.6, either way, where the mark was 1.5. The worst three are off by 2.5 to 3, and the conductivity itself typically by 22%. Of 21 pairs of their samples that differ clearly, 15 are in the right order. A twelfth impurity gave no result. No interstitial is in that check. It's much worse for dopants that give free carriers. For five in Si, 3C-SiC and GaN, the measured added resistivity is typically four times r²SCAN's, and can be far more, probably because the carriers' own scattering is left out. So these values aren't those of a crystal with that many free carriers. The change in the force constants is cut off beyond the nearest atoms, in every method alike. Against r²SCAN's own forces for a frozen sound wave, on ten dopants, that put the bonds' part of the scattering off by about 10% in the middle of the acoustic band, and by a typical factor of 1.5 (2.7 at worst) at the lowest frequencies tested, either way. Against published calculations of 12 defects, r²SCAN's added resistivity is within 40% for nine. For three shallow dopants it's about two to four times smaller than theirs, which we haven't explained."}, "structure": {"host": {"sites_in_r²SCAN": [["B", "4a", 0.0, 0.0, 0.0], ["As", "4c", 0.25, 0.25, 0.25]], "starting_structure": "a measured one from the Crystallography Open Database"}, "the_guest's_place_in_r²SCAN_as_fractions_of_the_cell": [0.25, 0.25, 0.75], "nearby_atoms_in_r²SCAN_in_Å_from_the_guest_with_x_along_a_and_y_in_the_plane_of_a_and_b": [["Si", 0.0, 0.0, 0.0], ["B", 1.2, 1.2, 1.2], ["B", -1.2, 1.2, -1.2], ["B", 1.2, -1.2, -1.2], ["B", -1.21, -1.21, 1.21], ["As", 0.0, 0.0, 2.56], ["As", -2.56, 0.0, 0.0], ["As", 0.0, 2.56, 0.0], ["As", 0.0, -2.56, 0.0], ["As", 2.56, 0.0, 0.0], ["As", 0.0, 0.0, -2.56]]}, "notes": {"on all the methods": ["These values are for this defect alone, spread at random, with no clusters or precipitates. The higher concentrations may be far more than the crystal can dissolve.", "A charged defect comes with free carriers or with other defects that balance its charge, and their own scattering is left out, as is any heat that carriers conduct. For a shallow dopant, the free carriers can scatter more than the dopant does.", "Spin–orbit coupling is left out.", "In r²SCAN, the added resistivity at 1e20 per cm³ changes by 4.5% without the finest mesh of wavevectors, by relaxation times.", "In the small supercell, one k-point leaves a force of up to 0.19 eV/Å in r²SCAN on the structure that was relaxed with several. So the defect feels its periodic images strongly there, and the other methods' differences from r²SCAN are less sure.", "The pure crystal's own force constants and scattering rates were calculated once beforehand, in 80 core-hours, which the runs below leave out.", "VASP prints its BRMIX warning once in a charged cell's first, rough run, since that starts from neutral atoms' density. That one is harmless."]}, "run_times": ["r²SCAN relaxation in VASP, 2 runs (65 to 217 atoms): 173 to 390 s each on 32 vCPUs (AMD EPYC).", "r²SCAN relaxation in VASP (65 atoms): 81 s on 16 vCPUs (AMD EPYC).", "r²SCAN force constants in VASP (65 atoms): 403 s on 16 vCPUs (AMD EPYC).", "the change in the force constants, and the supercell's stability, 4 runs: 2 to 3 s each on 4 vCPUs (AMD EPYC).", "r²SCAN force constants in VASP, 2 runs (217 atoms): 600 to 1,005 s each on 32 vCPUs (AMD EPYC, Intel Xeon).", "the T-matrix, and the Boltzmann equation in phono3py, 3 runs: 256 to 336 s each on 16 vCPUs (AMD EPYC, Intel Xeon).", "the scattering's phase shifts, for any resonances, 3 runs: 73 to 88 s each on 16 vCPUs (Intel Xeon).", "HSE06 relaxation in VASP (65 atoms): 602 s on 16 vCPUs (AMD EPYC).", "HSE06 force constants in VASP (65 atoms): 1,494 s on 16 vCPUs (Intel Xeon).", "PBEsol relaxation in VASP (65 atoms): 40 s on 16 vCPUs (AMD EPYC).", "PBEsol force constants in VASP (65 atoms): 181 s on 16 vCPUs (AMD EPYC)."]}